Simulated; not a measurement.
{"formula": "Rb2Ba2NpO6", "space_group": "C2/m", "property": "magnetic ground state among collinear orders", "method": {"name": "r²SCAN+U (U = 1 eV on Np)", "program": "dft", "known_error": "Our tests don't give its error for the magnetic order of a compound of Np or Pu, and it can choose the wrong order, or give one to a crystal that really has none."}, "notes": ["The moments are spins alone, and a site's is that within a sphere whose radius is about 0.4 of its atom's shortest bond.", "A label such as O1 counts that element's sites, in the structure's order.", "The values with spin–orbit coupling rest on a further run, with no atom moved and the spins started along c. All the others leave it out. A small change in an actinide's spin doesn't show that the coupling matters little.", "The moments on neptunium are the spins alone, without the orbital moment, which opposes the spin and is usually as large or larger. The real moments on neptunium, and their order, may be quite different, or they may vanish.", "With spin–orbit coupling a gap in r²SCAN+U is usually too narrow, so it needn't be nearer the real one than the gap without."], "caution": "Some of these results are doubtful; see the notes after them.", "values": {"magnetic_order": "ferromagnetic", "kind_of_order_is_decided_in_this_method": false, "net_moment_μB_per_formula_unit": 1.0, "magnetisation_T": 0.048, "site_moments_μB": {"Np": 1.07, "O1": -0.05, "O2": -0.05}, "with_spin_orbit": {"sizes_of_spin_moments_μB": {"Np": 0.99}, "net_spin_moment_μB_per_formula_unit": 0.95}, "without_it_on_the_same_k_points": {"sizes_of_spin_moments_μB": {"Np": 1.07}, "net_spin_moment_μB_per_formula_unit": 1.0}, "list_of_orders": [{"order": "parallel spins", "energy_meV_per_magnetic_atom": 0}, {"order": "spins opposed in none of the Np–Np pairs at 6.48 Å and all at 6.85 Å", "energy_meV_per_magnetic_atom": 0.0}, {"order": "spins opposed in all of the Np–Np pairs at 6.48 Å and none at 6.85 Å", "energy_meV_per_magnetic_atom": 0.0}, {"order": "spins opposed in half of the Np–Np pairs at 6.48 Å and all at 6.85 Å", "energy_meV_per_magnetic_atom": 0.1}]}, "structure": {"cell": {"a": 6.685, "b": 11.103, "c": 6.847, "beta": 106.63}, "sites": [["Rb", "4g", 0, 0.1641, 0], ["Ba", "4h", 0, 0.3383, 0.5], ["Np", "2c", 0, 0, 0.5], ["O", "4i", 0.1998, 0, 0.3178], ["O", "8j", 0.1823, 0.1388, 0.6691]], "relaxed_in": "r²SCAN+U (U = 1 eV on Np)", "starting_structure": "a calculated one from the Alexandria database"}, "ground_state": {"method": "r²SCAN+U", "program": "dft", "energy_above_hull_meV_per_atom": 21}, "notes_on_the_results": {"notes": ["By their coarse meshes of k-points, the list's energies can be several meV off.", "The lowest orders that were compared lie within 1 meV per magnetic atom of each other, so in this method the crystal would order only below about 10 K, if at all, unless other pairs of spins couple more strongly.", "The magnetic order is undecided, since the lowest states are too close to rank with confidence. One of them has opposed spins and no net moment, and the values are for another.", "This is the lowest state found from seven collinear starts. The list's distances and energies, per Np, are from rougher runs with fewer k-points, on the structure relaxed from parallel spins. With the full k-points, and relaxed only where that promised a gain, the best other state lies within 0.1 meV per Np of it. The gap depends on the order: in r²SCAN+U and on the same k-points, another state, with opposed spins and no net moment, has a gap that is 0.06 eV wider. The list leaves out further states, from +0.1 up.", "The electrons with a U may settle in several states, and this is the lowest that a search found in this cell."]}}